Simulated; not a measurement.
{"formula": "Sc4Ni2PdAg", "space_group": "R-3m", "property": "optical response and colour of a metal", "method": {"name": "r²SCAN", "program": "dft", "known_error": "In our tests on 21 metals, its reflectance near 633 nm missed the measured one by 4 percentage points in the median, but by 19 to 28 in copper, TiN and AuAl₂, and in an earlier test by 38 in VN."}, "notes": ["The spectrum is that of independent particles, without local fields or spin–orbit coupling. The free electrons' damping isn't calculated, but taken as 0.1 eV. The transitions between bands are smeared by 0.1 eV, and their lifetimes, which would smooth peaks and dips, are left out.", "A reflectance is a flat surface's at normal incidence, and the colour is that of its mirror reflection in daylight. They and ε are means over polarisations. The film is free-standing and has that mean ε, and the sunlight is AM1.5G. The sphere is far smaller than the wavelength, and a value for a range is a mean over photon energy.", "The lowest plasmon is taken as the first energy at which ε₁ rises through zero with an ε₂ under 2, or under 5 if that zero is sharp. The strongest peak of energy loss can lie far higher. Over 8 eV ε₁ often grazes zero, so the plasmon can be many eV wide, and another zero could have counted. Its energy hasn't been tested against measurement."], "values": {"unscreened_plasma_energy_of_free_electrons_eV": 5.24, "least_unscreened_plasma_energy_over_polarisations_eV": 5.08, "polarisation_of_plasmon_and_onset": "none, as they are those of the mean ε", "lowest_plasmon_eV": 12.31, "interband_onset_eV": null, "reflectance_percent": {"450 nm": 34, "550 nm": 42, "633 nm": 43, "650 nm": 44}, "permittivity_at_633_nm": {"ε1": -0.92, "ε2": 8.9}, "interband_ε2": {"0.5 eV": 42, "0.75 eV": 16, "1 eV": 8.5, "1.25 eV": 7.6, "1.5 eV": 7.7, "2 eV": 8.9, "3 eV": 9.3, "5 eV": 9.5}, "plasmonic_quality_−ε1/ε2_at_633_nm": 0.1, "colour_CIELAB": {"L*": 71, "a*": -1, "b*": 8, "C*": 8}, "sunlight_absorbed_by_an_opaque_piece_percent": 40, "daylight_through_a_10_nm_film_percent": 43, "width_of_hyperbolic_range_eV": 0.0, "absorption_of_a_small_sphere_in_water_um2_per_um3": {"400 to 700 nm": 24, "700 to 1350 nm": 9.7}, "mean_interband_ε2_from_800_to_2500_nm": 13}, "structure": {"cell": {"a": 4.606, "c": 22.599}, "sites": [["Sc", "6c", 0, 0, 0.1225], ["Sc", "6c", 0, 0, 0.373], ["Ni", "6c", 0, 0, 0.2507], ["Pd", "3a", 0, 0, 0], ["Ag", "3b", 0, 0, 0.5]], "relaxed_in": "r²SCAN", "starting_structure": "a calculated one from the Alexandria database"}, "ground_state": {"method": "r²SCAN", "program": "dft", "energy_above_hull_meV_per_atom": 38, "magnetic_order": "none"}, "notes_on_the_results": {"notes": ["The free electrons' plasma energy is 5.24 eV (5.3 across c and 5.1 along c). The mean ε₁ first rises through zero at 2.43 eV, but with an ε₂ of 8.4 that is too damped to count as a plasmon. The lowest zero that is sharp, or has little loss, is the plasmon at 12.31 eV.", "Up to 8 eV, the mean ε₂ of the transitions between bands has local peaks of 12 at 3.8 eV and 6.9 at 6.2 eV. It is already over 1 at 0.3 eV, the lowest energy that is looked at, so no onset is given. A clear window, in which it stays under 1 just above the plasmon, is looked for only where the plasmon lies under 5 eV.", "Between 0.5 and 5 eV, a small sphere of it in water absorbs with its most prominent peak at 3.15 eV, where its cross-section for each volume is 29 μm² per μm³ and ε is 1.9 + 8.1i. By 5 eV that cross-section has risen further, to 55. The sphere's plasmon needs ε₁ near −3.5 and a small ε₂.", "From 4.17 eV to 4.38 eV, ε₁ is negative for one polarisation and positive for another. But to count as hyperbolic it has to be larger in size than ε₂ in both, and no such range is 0.05 eV wide. Within that stretch it comes nearest at 4.32 eV, where ε is −0.13 + 9.2i across c and 0.35 + 9.1i along c."]}, "run_times": {"this_property": ["r²SCAN single point with independent-particle optics (8 atoms, 500 k-points, 137 bands, k·p interpolation between the k-points): 93 s on 4 vCPUs (AMD EPYC)."]}}